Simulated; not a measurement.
{"formula": "SrBiF5", "space_group": "C2/c", "property": "infrared spectrum", "method": {"name": "r²SCAN, from the harmonic vibrations at Γ and the Born charges", "program": "dft", "known_error": "In our tests of r²SCAN on 200 measured infrared and Raman lines of 41 crystals, half of the frequencies were within 1.6% and nine in ten within 7%, soft ones worst, but no intensity was compared with a measurement."}, "notes": ["By symmetry, the optical modes are 9Ag + 12Bg, seen in Raman spectra alone; and 8Au + 10Bu, seen in infrared spectra alone.", "Only a few kinds of bond are examined in naming a mode's motion, so it may also stretch others.", "The lines are at their harmonic, transverse frequencies, and a negative one is imaginary. Stability away from Γ wasn't calculated. Intensities are areas, averaged over directions and for a mole of the formula as it's written. A relative one has the largest as 100, and is null where symmetry forbids the line. Brackets give the direction of the field that is absorbed. Only the main shares of the kinetic energy are given.", "The values leave out spin–orbit coupling.", "The remaining notes are on the crystal's structure and ground state.", "Without spin–orbit coupling, the gap in r²SCAN of a compound of Pb, Bi or Po can be far wider than the real one, as it is in PbTe and Bi₂Te₃.", "With spin–orbit coupling a gap in r²SCAN is usually too narrow, so it needn't be nearer the real one than the gap without."], "caution": "Some of these results are doubtful; see the notes after them.", "structure": {"cell": {"a": 4.363, "b": 16.026, "c": 5.783, "beta": 92.67}, "sites": [["Sr", "4e", 0, 0.179, 0.25], ["Bi", "4e", 0, 0.4225, 0.25], ["F", "4e", 0, 0.8689, 0.25], ["F", "8f", 0.0069, 0.3076, 0.9949], ["F", "8f", 0.2439, 0.4582, 0.6082]], "relaxed_in": "r²SCAN", "starting_structure": "a calculated one, made by putting other elements into a structure from the Materials Project or the Crystallography Open Database and relaxing it with the learned potential PET-OMat"}, "values": {"infrared_active_lines": 18, "strongest_line_cm-1": null, "as_calculated_for_the_unstable_structure": {"strongest_line_cm-1": 177, "its_intensity_km_per_mol": 570, "total_intensity_km_per_mol": 2324, "highest_polar_longitudinal_frequency_cm-1": 444, "lines": [{"frequency_cm-1": -29, "symmetry": "Bu (⊥ b)", "relative_intensity": 13, "raman_active": false, "kinetic_energy": "F 59%, Sr 38%"}, {"frequency_cm-1": 36, "symmetry": "Bg", "relative_intensity": null, "raman_active": true, "kinetic_energy": "F 47%, Bi 31%, Sr 22%"}, {"frequency_cm-1": 63, "symmetry": "Bg", "relative_intensity": null, "raman_active": true, "kinetic_energy": "Bi 62%, F 25%"}, {"frequency_cm-1": 99, "symmetry": "Bg", "relative_intensity": null, "raman_active": true, "kinetic_energy": "Bi 60%, Sr 23%, F 17%"}, {"frequency_cm-1": 99, "symmetry": "Bu (⊥ b)", "relative_intensity": 2, "raman_active": false, "kinetic_energy": "F 81%"}, {"frequency_cm-1": 103, "symmetry": "Ag", "relative_intensity": null, "raman_active": true, "kinetic_energy": "Bi 59%, Sr 37%"}, {"frequency_cm-1": 106, "symmetry": "Bu (⊥ b)", "relative_intensity": 6, "raman_active": false, "kinetic_energy": "Sr 64%, Bi 25%"}, {"frequency_cm-1": 111, "symmetry": "Bg", "relative_intensity": null, "raman_active": true, "kinetic_energy": "Sr 78%, F 16%"}, {"frequency_cm-1": 138, "symmetry": "Au (∥ b)", "relative_intensity": 12, "raman_active": false, "kinetic_energy": "Sr 68%, F 17%, Bi 16%"}, {"frequency_cm-1": 139, "symmetry": "Bu (⊥ b)", "relative_intensity": 16, "raman_active": false, "kinetic_energy": "F 53%, Bi 28%, Sr 19%"}, {"frequency_cm-1": 141, "symmetry": "Bg", "relative_intensity": null, "raman_active": true, "kinetic_energy": "F 47%, Sr 40%", "motion": "stretches Bi–F"}, {"frequency_cm-1": 148, "symmetry": "Bg", "relative_intensity": null, "raman_active": true, "kinetic_energy": "F 91%"}, {"frequency_cm-1": 150, "symmetry": "Ag", "relative_intensity": null, "raman_active": true, "kinetic_energy": "Sr 56%, Bi 24%, F 20%"}, {"frequency_cm-1": 164, "symmetry": "Bu (⊥ b)", "relative_intensity": 98, "raman_active": false, "kinetic_energy": "F 79%", "motion": "stretches Bi–F"}, {"frequency_cm-1": 177, "symmetry": "Au (∥ b)", "relative_intensity": 100, "raman_active": false, "kinetic_energy": "F 76%, Bi 23%", "motion": "stretches Bi–F"}, {"frequency_cm-1": 178, "symmetry": "Bg", "relative_intensity": null, "raman_active": true, "kinetic_energy": "F 97%"}, {"frequency_cm-1": 185, "symmetry": "Ag", "relative_intensity": null, "raman_active": true, "kinetic_energy": "F 95%"}, {"frequency_cm-1": 189, "symmetry": "Bu (⊥ b)", "relative_intensity": 90, "raman_active": false, "kinetic_energy": "F 85%", "motion": "stretches Bi–F"}, {"frequency_cm-1": 192, "symmetry": "Au (∥ b)", "relative_intensity": 0, "raman_active": false, "kinetic_energy": "F 98%"}, {"frequency_cm-1": 197, "symmetry": "Bg", "relative_intensity": null, "raman_active": true, "kinetic_energy": "F 81%"}, {"frequency_cm-1": 201, "symmetry": "Au (∥ b)", "relative_intensity": 8, "raman_active": false, "kinetic_energy": "F 94%"}, {"frequency_cm-1": 211, "symmetry": "Bu (⊥ b)", "relative_intensity": 35, "raman_active": false, "kinetic_energy": "F 94%", "motion": "stretches Bi–F"}, {"frequency_cm-1": 229, "symmetry": "Bu (⊥ b)", "relative_intensity": 9, "raman_active": false, "kinetic_energy": "F 91%"}, {"frequency_cm-1": 237, "symmetry": "Ag", "relative_intensity": null, "raman_active": true, "kinetic_energy": "F 98%"}, {"frequency_cm-1": 246, "symmetry": "Bg", "relative_intensity": null, "raman_active": true, "kinetic_energy": "F 99%", "motion": "stretches Bi–F"}, {"frequency_cm-1": 249, "symmetry": "Ag", "relative_intensity": null, "raman_active": true, "kinetic_energy": "F 98%"}, {"frequency_cm-1": 250, "symmetry": "Au (∥ b)", "relative_intensity": 12, "raman_active": false, "kinetic_energy": "F 96%"}, {"frequency_cm-1": 255, "symmetry": "Bu (⊥ b)", "relative_intensity": 0, "raman_active": false, "kinetic_energy": "F 100%", "motion": "stretches Bi–F"}, {"frequency_cm-1": 262, "symmetry": "Bg", "relative_intensity": null, "raman_active": true, "kinetic_energy": "F 82%", "motion": "stretches Bi–F"}, {"frequency_cm-1": 271, "symmetry": "Ag", "relative_intensity": null, "raman_active": true, "kinetic_energy": "F 99%"}, {"frequency_cm-1": 299, "symmetry": "Au (∥ b)", "relative_intensity": 0, "raman_active": false, "kinetic_energy": "F 99%", "motion": "stretches Bi–F"}, {"frequency_cm-1": 309, "symmetry": "Bg", "relative_intensity": null, "raman_active": true, "kinetic_energy": "F 100%", "motion": "stretches Bi–F"}, {"frequency_cm-1": 314, "symmetry": "Bu (⊥ b)", "relative_intensity": 3, "raman_active": false, "kinetic_energy": "F 99%", "motion": "stretches Bi–F"}, {"frequency_cm-1": 319, "symmetry": "Ag", "relative_intensity": null, "raman_active": true, "kinetic_energy": "F 95%", "motion": "stretches Bi–F"}, {"frequency_cm-1": 325, "symmetry": "Bg", "relative_intensity": null, "raman_active": true, "kinetic_energy": "F 100%", "motion": "stretches Bi–F"}, {"frequency_cm-1": 331, "symmetry": "Ag", "relative_intensity": null, "raman_active": true, "kinetic_energy": "F 95%", "motion": "stretches Bi–F"}, {"frequency_cm-1": 339, "symmetry": "Au (∥ b)", "relative_intensity": 2, "raman_active": false, "kinetic_energy": "F 97%"}, {"frequency_cm-1": 385, "symmetry": "Ag", "relative_intensity": null, "raman_active": true, "kinetic_energy": "F 97%", "motion": "stretches Bi–F"}, {"frequency_cm-1": 426, "symmetry": "Au (∥ b)", "relative_intensity": 3, "raman_active": false, "kinetic_energy": "F 98%", "motion": "stretches Bi–F"}]}}, "ground_state": {"method": "r²SCAN", "program": "dft", "energy_above_hull_meV_per_atom": 21, "magnetic_order": "none"}, "notes_on_the_results": {"notes": ["The second strongest line, at 164 cm⁻¹, is 98% as strong as the strongest, so a small error could make them change places. No line or strength counts as a value, since the structure is unstable.", "The Born charges, as means over directions and each element's atoms, are 2.60 for Sr, 4.41 for Bi and −1.40 for F. A line's dipole needn't follow from the mean Born charges, since their principal values run from −2.78 to −0.58 for F.", "An imaginary frequency means that in r²SCAN the crystal would distort along that vibration. Moving the atoms along the vibration at 29i cm⁻¹ would lower the space group to Cc."]}, "run_times": {"this_property": ["r²SCAN DFPT Γ-point phonons, permittivity and Born charges with their ground state (14 atoms, 48 k-points, further k-points of its own for the field's response): 34 s on 16 vCPUs (AMD EPYC)."]}}